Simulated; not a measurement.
{"subject": "Diffusion of one Sb adatom at an A step (with a square microfacet) of Hf(0001)", "series": ["Adatoms at an A step (with a square microfacet) of Hf(0001), in which the adatom changes", "Sb adatoms at an A step (with a square microfacet) of metals' close-packed faces, in which the substrate's metal changes"], "substrate": "The cell has Hf₁₀₈ and one adatom, in 9.48 × 22.45 Å at 90°, and is 25.9 Å high. It was cut from the hcp crystal (a = 3.160 Å in PBEsol, and r²SCAN+rVV10's c/a of 1.577), with close-packed rows along x, and its lowest 54 atoms are held. The slab is the vicinal (1 0 -1 8) face, whose straight steps have no kinks and lie only four or five rows apart. The clean slab was relaxed in each semilocal method, also from one random shake, which found nothing lower by over 0.02 eV. No other reconstruction was tried, whatever the real face does.", "method": {"PBEsol": "Plane-wave PAW in the DFT code, with a cutoff of 420 eV (the middle of a smooth one), 4 × 2 k-points shifted off Γ, Gaussian smearing of 0.15 eV extrapolated to zero, and a dipole correction. Sites and saddles were run without spin, unless a test of each found a lower magnetic state. Each site and saddle is converged to 0.03 eV/Å on DFT's own forces, and each saddle's DFT curvature along its path is negative or nearly zero, unless a doubt says otherwise. Forces had an SCF tolerance of 1e-6 eV an atom, which is looser than the default. Each energy had the default, and the program's search for lower electronic states. In a magnetic slab that search keeps the order of the slab's moments.", "r²SCAN+rVV10": "Converged in the same way at its own lattice constant (+0.8%), with a cutoff of 450 eV. Its points began at PBEsol's, and it had no search of its own for other sites or paths.", "RPBE": "Converged in the same way at its own lattice constant (+2.3%), with a cutoff of 420 eV. Its points began at PBEsol's, and it had no search of its own for other sites or paths.", "search": "The learned potential PET-MAD-S v1.6.0, corrected to this case's 45 PBEsol points, proposed the structures. From 21 unlike places it found 7 sites and traced 6 paths between sites, and 3 exchanges with one surface atom, of which DFT followed the lowest if it came within about 0.6 eV of the hops. Every energy here is DFT's, but which sites a saddle joins, and the stability of each point in other directions, rest on that corrected potential.", "left_out": "The energies have no zero-point or thermal part, and no spin–orbit coupling. The cell is neutral, and the surface has no defects but those named."}, "known_errors": ["Against 5 measured barriers along steps, r²SCAN+rVV10's median error is 35% (0.27 eV), and against 10 measured Ehrlich–Schwoebel barriers it is 0.15 eV (120% of their mean size), with 0.68 eV the worst. PBEsol's are 39% and 136%, and RPBE's 30% and 98%. Always guessing the median measured value would err by 18% and 0.05 eV (44%), so both miss our marks. It was noticed afterwards that one measured descent probably counts from a trap at the step's brink. Counted so, r²SCAN+rVV10's median error falls to 0.10 eV (85%), which still misses. Real steps have kinks, at which descent can be easier. On flat faces, mostly of metals, r²SCAN+rVV10's barriers have a median error of 26% against 87 measurements, which misses our mark of 20%.", "Against 26 measured adsorption energies of metal atoms, nearly all on metals, r²SCAN+rVV10's median error is 26% (0.53 eV; always guessing the measured median gives 15%), and it binds too strongly in 21. That misses our mark of 10%.", "A harder search from other starts, begun on another potential, was made for 7 random cases of this sort (1 slower one had not ended, and may do worse). It changed none of 27 barriers by over 0.03 eV, and 1 more had a value in only one of the searches. Rearranged structures are only met by chance, and it met one over 0.1 eV below the usual search's lowest in none of those cases.", "In 4 random cases at steps, one more layer with a finer k-mesh and more vacuum changed barriers by a mean of 0.02 eV (4% of their mean size) and at most 0.05 eV, and adsorption energies by a mean of 0.01 eV (1% or less of their mean size) and at most 0.01 eV. It changed one case's Ehrlich–Schwoebel barriers by more, from +0.09 to -0.06 eV by a hop, and from -0.07 to -0.16 by exchange. Wider terraces weren't tried. "], "meanings": "An adsorption energy is from the clean slab and the free atom, and is negative where the atom binds. The terrace's hop runs along the step, between the first and second rows behind the edge's own. A barrier for descending counts from the lowest site at the brink, or from the terrace's if the brink has none. An Ehrlich–Schwoebel barrier is the descent's saddle less that of the terrace's hop. In an exchange the adatom takes the place of an atom of the edge, and pushes it out to the step's foot. Exchange on the terrace and along the foot isn't covered, though on some (100) faces it is the terrace's easier move.", "doubts": ["Some of these results are doubtful; see the notes after them."], "energies_eV": {"barrier for hopping on the terrace": {"PBEsol": 0.062, "r²SCAN+rVV10": 0.063, "RPBE": 0.094}, "barrier for hopping along the step's foot": {"PBEsol": 0.318, "r²SCAN+rVV10": 0.285, "RPBE": 0.309}, "barrier for descending by a hop": {"PBEsol": 0.817, "r²SCAN+rVV10": 0.869, "RPBE": 0.741}, "Ehrlich–Schwoebel barrier, by a hop": {"PBEsol": 0.863, "r²SCAN+rVV10": 0.796, "RPBE": 0.696}, "barrier for descending by exchange": {"PBEsol": 0.238, "r²SCAN+rVV10": 0.413, "RPBE": 0.442}, "Ehrlich–Schwoebel barrier, by exchange": {"PBEsol": 0.285, "r²SCAN+rVV10": 0.341, "RPBE": 0.397}, "energy at the step's foot, from the terrace": {"PBEsol": -0.718, "r²SCAN+rVV10": -0.706, "RPBE": -0.554}, "adsorption energy at the step's foot": {"PBEsol": -5.306, "r²SCAN+rVV10": -5.249, "RPBE": -4.421}}, "agreement_between_methods": ["The barrier for hopping along the step's foot spans 0.033 eV among these 3 methods, or 11% of their mean size.", "The adsorption energy at the step's foot spans 0.885 eV among these 3 methods, or 18% of their mean size.", "Of descent by a hop and descent by exchange, descent by exchange is lower in PBEsol, r²SCAN+rVV10 and RPBE.", "They agree on the sign of each energy that more than one of them gives."], "rates_per_second": {"about": "At 25, 100, 250 and 400 °C, for crossing one copy of that saddle from the site that its barrier counts from, by transition-state theory with no tunnelling or recrossing. Every method takes PBEsol's prefactors, which treat the adatom alone, on a held slab, as a quantum harmonic oscillator. The prefactors haven't been checked against measurements, and an error of 0.1 eV in a barrier changes a rate 49-fold at 25 °C and 5.6-fold at 400 °C.", "hopping on the terrace": {"prefactor": "1.3e12, 1.3e12, 1.3e12, 1.3e12 (from vibrations of 1.7, 2.0 and 4.2 THz at the site, and 2.7 and 4.0 THz across the saddle)", "note": "The barrier is under 3 kT from 25 °C in PBEsol and r²SCAN+rVV10, and from 100 °C in RPBE. The motion is then no longer by separate hops, and the rate is only a scale.", "PBEsol": "1.2e11, 1.9e11, 3.3e11, 4.4e11", "r²SCAN+rVV10": "1.1e11, 1.8e11, 3.2e11, 4.4e11", "RPBE": "3.3e10, 6.9e10, 1.6e11, 2.6e11", "fastest_over_slowest": "3.5, 2.7, 2, 1.7"}, "hopping along the step's foot": {"prefactor": "1.7e12, 1.7e12, 1.7e12, 1.7e12 (from vibrations of 1.9, 2.7 and 3.6 THz at the site, and 2.7 and 3.9 THz across the saddle)", "PBEsol": "7.3e6, 8.7e7, 1.5e9, 7.2e9", "r²SCAN+rVV10": "2.6e7, 2.4e8, 3.1e9, 1.3e10", "RPBE": "1.0e7, 1.2e8, 1.8e9, 8.4e9", "fastest_over_slowest": "3.6, 2.8, 2.1, 1.8"}, "descending by a hop": {"prefactor": "1.4e12, 1.4e12, 1.4e12, 1.4e12 (from vibrations of 1.8, 2.1 and 4.4 THz at the site, and 2.7 and 4.2 THz across the saddle)", "PBEsol": "2.2e-2, 1.3e1, 1.9e4, 1.1e6", "r²SCAN+rVV10": "2.9e-3, 2.6e0, 6.0e3, 4.4e5", "RPBE": "4.2e-1, 1.4e2, 1.0e5, 4.0e6", "fastest_over_slowest": "1.5e2, 54, 17, 9.1"}, "descending by exchange": {"prefactor": "1.3e12, 1.3e12, 1.3e12, 1.3e12 (assumed to be that for hopping on the terrace, so these rates may be tenfold off or more)", "PBEsol": "1.2e8, 7.9e8, 6.6e9, 2.1e10", "r²SCAN+rVV10": "1.3e5, 3.4e6, 1.4e8, 1.0e9", "RPBE": "4.4e4, 1.4e6, 7.1e7, 6.3e8", "fastest_over_slowest": "2.8e3, 5.7e2, 92, 34"}}, "sites_and_saddles_in_PBEsol": {"terrace site": {"nearest_neighbours_A": "1 Hf at 2.85, 2 Hf at 2.92", "distance_beyond_the_edge's_row_A": -3.64, "height_over_the_edge's_row_A": 2.31, "most_displaced_atom_of_the_slab": "Hf, by 0.06 Å", "adatom's_Hirshfeld_moment_muB": 0.0, "change_in_the_work_function_eV": 0.09, "atoms_around_the_adatom_A": "Sb 0.00 0.00 0.00; Hf 0.00 -1.20 -2.58; Hf -1.56 1.56 -1.92; Hf 1.56 1.56 -1.92; Hf -3.17 -1.21 -2.52; Hf 3.17 -1.21 -2.52"}, "saddle on the terrace": {"energy_over_the_terrace_site_eV": 0.062, "nearest_neighbours_A": "1 Hf at 2.80, 1 Hf at 2.83, 1 Hf at 3.22", "distance_beyond_the_edge's_row_A": -3.92, "height_over_the_edge's_row_A": 2.2, "most_displaced_atom_of_the_slab": "Hf, by 0.19 Å", "adatom's_Hirshfeld_moment_muB": 0.0, "change_in_the_work_function_eV": 0.08, "adatom's_rough_share_of_the_motion_along_the_path": 0.91, "atoms_around_the_adatom_A": "Sb 0.00 0.00 0.00; Hf -0.79 -1.01 -2.49; Hf 0.96 1.96 -1.80; Hf -2.14 1.73 -1.67; Hf 2.37 -0.90 -2.29; Hf -0.68 1.40 -4.30; Hf -0.68 4.36 -1.25"}, "site at the brink": {"energy_over_the_terrace_site_eV": 0.109, "nearest_neighbours_A": "1 Hf at 2.86, 2 Hf at 2.88", "distance_beyond_the_edge's_row_A": -0.85, "height_over_the_edge's_row_A": 2.3, "most_displaced_atom_of_the_slab": "Hf, by 0.07 Å", "adatom's_Hirshfeld_moment_muB": 0.0, "change_in_the_work_function_eV": 0.17, "atoms_around_the_adatom_A": "Sb 0.00 0.00 0.00; Hf 0.00 -1.19 -2.59; Hf -1.55 1.37 -2.00; Hf 1.56 1.37 -2.00; Hf -3.17 -1.18 -2.53; Hf 3.18 -1.18 -2.53"}, "saddle of the descent by a hop": {"energy_over_the_terrace_site_eV": 0.925, "nearest_neighbours_A": "2 Hf at 2.78", "distance_beyond_the_edge's_row_A": 1.33, "height_over_the_edge's_row_A": 1.84, "most_displaced_atom_of_the_slab": "Hf, by 0.08 Å", "adatom's_Hirshfeld_moment_muB": 0.0, "change_in_the_work_function_eV": 0.33, "adatom's_rough_share_of_the_motion_along_the_path": 0.95, "atoms_around_the_adatom_A": "Sb 0.00 0.00 0.00; Hf -1.60 -0.87 -2.10; Hf 1.60 -0.87 -2.10; Hf 0.00 -3.42 -2.54; Hf -1.57 1.56 -3.95; Hf 1.58 1.56 -3.95"}, "saddle of the descent by exchange": {"energy_over_the_terrace_site_eV": 0.347, "nearest_neighbours_A": "1 Hf at 2.82, 1 Hf at 2.86, 2 Hf at 2.99", "distance_beyond_the_edge's_row_A": -0.48, "height_over_the_edge's_row_A": 1.2, "most_displaced_atom_of_the_slab": "Hf, by 1.85 Å, with its neighbours 1 Hf at 2.69, 1 Sb at 2.82, 1 Hf at 2.91, 1 Hf at 3.03, 1 Hf at 3.12 Å", "adatom's_Hirshfeld_moment_muB": 0.0, "change_in_the_work_function_eV": 0.03, "adatom's_rough_share_of_the_motion_along_the_path": 0.37, "atoms_around_the_adatom_A": "Sb 0.00 0.00 0.00; Hf -1.24 2.35 -0.94; Hf 1.31 -1.95 -1.62; Hf -1.86 -1.71 -1.59; Hf 2.76 0.67 -0.95; Hf 1.08 0.51 -3.29; Hf -3.66 0.73 -0.96; Hf -1.96 0.60 -3.43"}, "site at the step's foot": {"energy_over_the_terrace_site_eV": -0.718, "nearest_neighbours_A": "3 Hf at 2.99, 2 Hf at 3.10", "distance_beyond_the_edge's_row_A": 2.8, "height_over_the_edge's_row_A": 0.04, "most_displaced_atom_of_the_slab": "Hf, by 0.13 Å", "adatom's_Hirshfeld_moment_muB": 0.0, "change_in_the_work_function_eV": 0.08, "atoms_around_the_adatom_A": "Sb 0.00 0.00 0.00; Hf 0.00 2.36 -1.84; Hf 1.57 -0.29 -2.53; Hf -1.57 -0.29 -2.53; Hf 1.56 -2.60 -0.66; Hf -1.57 -2.60 -0.66"}, "saddle along the step's foot": {"energy_over_the_terrace_site_eV": -0.4, "nearest_neighbours_A": "1 Hf at 2.84, 1 Hf at 3.01, 2 Hf at 3.11", "distance_beyond_the_edge's_row_A": 3.26, "height_over_the_edge's_row_A": -0.09, "most_displaced_atom_of_the_slab": "Hf, by 0.26 Å", "adatom's_Hirshfeld_moment_muB": 0.0, "change_in_the_work_function_eV": 0.08, "adatom's_rough_share_of_the_motion_along_the_path": 0.92, "atoms_around_the_adatom_A": "Sb 0.00 0.00 0.00; Hf 0.00 -0.88 -2.71; Hf 0.00 -2.94 -0.65; Hf 1.59 1.92 -1.85; Hf -1.59 1.92 -1.85; Hf 3.13 -0.75 -2.43; Hf -3.13 -0.75 -2.43"}}, "clean_surface": {"work_function_eV": {"PBEsol": 4.02, "r²SCAN+rVV10": 4.0, "RPBE": 3.8}, "largest_Hirshfeld_moment_of_an_atom_muB": {"PBEsol": 0.0, "r²SCAN+rVV10": 0.83, "RPBE": 0.3}}, "free_atom": {"moment_muB": {"PBEsol": 3.0, "r²SCAN+rVV10": 3.0, "RPBE": 3.0}}, "notes_on_the_results": {"doubts": ["For the saddle on the terrace, saddle along the step's foot and clean slab, the program warned in r²SCAN+rVV10 that a lower magnetic order may exist.", "For the saddle on the terrace and saddle of the descent by exchange, the program warned in r²SCAN+rVV10 that it couldn't confirm the electronic state as the lowest.", "For the saddle on the terrace, the program warned in RPBE that it couldn't confirm the electronic state as the lowest.", "The clean slab is magnetic in r²SCAN+rVV10 (up to 0.83 μB on an atom) and RPBE (up to 0.30 μB on an atom), but not in PBEsol. That magnetism may be an error of the functional, which its values then carry."]}, "run_times": ["r²SCAN+rVV10 relaxation of a bulk metal in the DFT code (2 atoms): 16 s on 8 vCPUs (AMD EPYC).", "r²SCAN+rVV10 relaxation of a clean slab (108 atoms): 585 s on one H100.", "PBEsol relaxation of a bulk metal in the DFT code (2 atoms): 10 s on 8 vCPUs (AMD EPYC).", "PBEsol relaxation of a clean slab, 2 runs (108 atoms): 28 to 57 s each on one H100.", "search for sites and paths on the learned potential PET-MAD-S v1.6.0 (109 atoms): 367 s on 8 vCPUs (AMD EPYC).", "PBEsol single points that steer the search in the DFT code, 5 runs (109 atoms): 12 to 33 s each on one H100.", "search for sites and paths on the learned potential PET-MAD-S v1.6.0, corrected to the DFT points so far, 4 runs (109 atoms): 201 to 431 s each on 8 vCPUs (Intel Xeon).", "PBEsol points that settle a minimum, and its search for lower states, in the DFT code, 6 runs (109 atoms): 67 to 92 s each on one H100.", "PBEsol points that settle a saddle, and its search for lower states, in the DFT code, 4 runs (109 atoms): 76 to 85 s each on one H100.", "PBEsol single point of a clean slab, with the search for lower states, in the DFT code (108 atoms): 55 s on one H100.", "PBEsol states of a free atom in the DFT code (1 atoms): 12 s on 8 vCPUs (AMD EPYC).", "PBEsol single points for the adatom's vibrations in the DFT code, 6 runs (109 atoms): 40 to 47 s each on one H100.", "r²SCAN+rVV10 single point of a clean slab, with the search for lower states, in the DFT code (108 atoms): 135 s on one H100.", "r²SCAN+rVV10 states of a free atom in the DFT code (1 atoms): 40 s on 8 vCPUs (AMD EPYC).", "r²SCAN+rVV10 points that settle a minimum, and its search for lower states, in the DFT code, 3 runs (109 atoms): 153 to 188 s each on one H100.", "r²SCAN+rVV10 points that settle a saddle, and its search for lower states, in the DFT code, 4 runs (109 atoms): 165 to 287 s each on one H100.", "RPBE relaxation of a bulk metal in the DFT code (2 atoms): 22 s on 8 vCPUs (AMD EPYC).", "RPBE relaxation of a clean slab, 2 runs (108 atoms): 113 to 248 s each on one H100.", "RPBE single point of a clean slab, with the search for lower states, in the DFT code (108 atoms): 318 s on one H100.", "RPBE states of a free atom in the DFT code (1 atoms): 14 s on 8 vCPUs (AMD EPYC).", "RPBE points that settle a minimum, and its search for lower states, in the DFT code, 3 runs (109 atoms): 175 to 215 s each on one H100.", "RPBE points that settle a saddle, and its search for lower states, in the DFT code, 4 runs (109 atoms): 193 to 297 s each on one H100."]}